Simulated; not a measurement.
{"formula": "Zn2TiO4", "space_group": "P4_322", "property": "point defect", "of": {"defect": "Li on Zn's site", "site": ["Zn", "4a", 0, 0.2432, 0]}, "method": {"name": "HSE06 supercell at one k-point, with the atoms held where r²SCAN left them after a search in PBEsol, and corrected for its size", "program": "VASP 6.6.1, with our DFT code for the band gap and the permittivities, and pydefect 0.10.1 for the correction", "known_error": "Only two deep acceptors' levels were checked, which were 0.06 and 0.13 eV deeper than measured; it binds localised holes less deeply than our study in r²SCAN, by up to 2 eV in the widest gaps."}, "notes": ["Only the nearest neighbours are listed, so longer bonds may be left out.", "In such a compound of Ti, HSE06's gap may be too wide as well as too narrow, and the levels' depths err with it.", "The remaining notes are on the crystal's structure and ground state.", "The gap in r²SCAN is typically 20 to 30% too narrow, by our tests."], "caution": "Some of these results are doubtful; see the notes after them.", "values": {"host_band_gap_eV": 4.16, "stable_charges": [0, -1], "further_charges_may_be_stable": true, "transition_levels": [{"charges": "0/-1", "above_valence_band_eV": null, "below_conduction_band_eV": null}]}, "structure": {"cell": {"a": 5.999, "c": 8.38}, "sites": [["Zn", "4a", 0, 0.2432, 0], ["Zn", "4c", 0.2534, 0.2534, 0.625], ["Ti", "4b", 0.5, 0.2376, 0], ["O", "8d", 0.0244, 0.2646, 0.2503], ["O", "8d", 0.265, 0.4844, 0.0168]], "relaxed_in": "r²SCAN", "starting_structure": "a measured one from the Crystallography Open Database"}, "ground_state": {"method": "r²SCAN", "program": "our DFT code", "energy_above_hull_meV_per_atom": 13, "magnetic_order": "none"}, "notes_on_the_results": {"notes": ["Charges from +1 to −1 were calculated, in a supercell of 112 atoms whose images lie 11.9 Å apart. There, at one mean-value k-point, away from Γ, VASP relaxed ten defect structures with PBEsol, and then, with r²SCAN, the best at each charge that the defect held. A relaxation stops, often at its first step in the second functional, once it is predicted to gain under 4 meV more in the first or 8 meV in the second, and that gain is counted. One that runs out of steps may have up to 50 meV left. The size correction (after Kumagai and Oba) uses a static permittivity of 20 to 27 by axis. Of two sites it is on the one that is lowest at a charge of −1, by 0.46 eV in PBEsol. Its other charges were started only there, and on another site its levels may differ.", "VASP then ran HSE06 on two of the defect's structures and on the perfect cell, with the atoms held. Those are the states that were stable in r²SCAN or might become so, and the hybrid hasn't tested any other charge. The valence-band top is the perfect cell's highest level, moved by r²SCAN's step from its k-point to the true top, and the gap of 4.2 eV is HSE06's by our DFT code.", "As the Fermi level rises through the gap, the defect's charge goes from 0 to −1. (0/−1) isn't settled: at a charge of 0, the study in r²SCAN, with self-interaction taken out, traps its hole, and the hybrid binds it less than that study does, and by under 0.6 eV if at all, on a structure from that study. It isn't known whether the defect can turn positive.", "Counting from the valence-band top, the study from r²SCAN's energies, in the same gap, has (0/−1) at 0.70 eV. That study's energy at a charge of 0 isn't plain r²SCAN's, whose self-interaction tends to spread a carrier. The trapped hole's energy is taken from its orbital, as calculated in the same structure without that carrier.", "At a charge of −1, it has 6 O at 2.07 to 2.17 Å, where Zn had 6 O at 2.06 to 2.15 Å.", "With self-interaction taken out, the study in r²SCAN traps a hole 0.70 eV from the valence-band top, at a charge of 0. Methods can differ by half an eV or more on such a carrier, even on one structure.", "These further numbers aren't settled. A state at a charge of 0 isn't counted, since a carrier is bound less than in r²SCAN with its self-interaction taken out. If it is counted, then by HSE06's own states, at 0 and −1, (0/−1) lies 0.32 eV above the valence-band top.", "No starting structure put a second hole into the first one's distortion, so a state with two may lie lower than any here, which would deepen its level or add one."]}, "run_times": {"this_property": ["Our DFT code, r²SCAN single point (28 atoms, 36 k-points): 11 s on 4 vCPUs (AMD EPYC 9R45).", "Our DFT code, HSE06 single point with band energies (28 atoms, 32 k-points, bands at 3 k-points): 2.1 min on 16 vCPUs (AMD EPYC).", "Our DFT code, r²SCAN single point with band energies (28 atoms, 64 k-points, bands at 4 k-points): 30 s on 4 vCPUs (AMD EPYC).", "Our DFT code, r²SCAN DFPT Γ-point phonons, permittivity and Born charges with their ground state (28 atoms, 64 k-points, further k-points of its own for the field's response): 11 min on 4 vCPUs (Intel Xeon Platinum 8259CL).", "pydefect, finite-size charge corrections, 18 runs: 2 to 3 s each on 4 vCPUs, summing to 45 s.", "Its runs, timed or not, include those on the perfect crystal, and the semilocal search for the defect's structures."]}}